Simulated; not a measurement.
{"formula": "Ti4Zn5", "space_group": "I4/mmm", "property": "orbital make-up of the electronic states", "method": {"name": "r²SCAN, with Löwdin's projections of the states", "program": "our DFT code", "known_error": "In our tests on 61 crystals, our DFT code and VASP agreed within 0.05 eV on a centre and 1 point on a share nine times in ten, but another choice of orbitals often changes a share by 10 to 60% of itself, and typically moves a centre by 0.1 eV, or by 0.3 for an early metal's d and 0.7 for a metal's p."}, "notes": ["Our DFT code projects the states on free atoms' orbitals, made orthogonal by Löwdin's method, and our own script averages over energy, so counts and shares are approximate.", "A shell's centre is the mean energy of the middle 80% of its filled states, over all its element's atoms, and its marks are the means around their 10% and 90% points. Its count includes its share of the bonds, so a formally empty shell has one too.", "In our tests against measurement (in arXiv:1505.05245 and arXiv:2007.11150), r²SCAN put the d states of Zn and Cd 1.6 to 3.2 eV too high.", "Energies are from the Fermi level, and states are counted down to −17 eV. A shell may have gaps between its marks, so its centre is a mean and needn't be a level. Weight in a distant band can pull a mark far out, and the centre too.", "Densities of states are of both spins, and are converged to about 5%, except beside narrow peaks and in dips. Those at the Fermi level are averaged over about 0.1 eV, so beside a steep edge they take in its tail.", "The rest of the states lies in shells that aren't named, such as most elements' outer s, or in no orbital, as between the atoms. Most metals' empty p shells aren't projected on, so their neighbours' counts and shares take in part of that weight."], "caution": "The crystal's structure or ground state is in some doubt; see the notes after the results.", "structure": {"cell": {"a": 8.422, "c": 3.897}, "sites": [["Ti", "8i", 0.3277, 0, 0], ["Zn", "2a", 0, 0, 0], ["Zn", "8h", 0.3351, 0.3351, 0]], "relaxed_in": "r²SCAN", "starting_structure": "a calculated one from the Alexandria database"}, "values": {"filled_shells": {"Ti 3d": {"electrons_per_atom": 3.2, "centre_eV": -1.24, "lower_mark_eV": -3.8, "upper_mark_eV": -0.3}, "Zn 3d": {"electrons_per_atom": 9.9, "centre_eV": -7.28, "lower_mark_eV": -7.7, "upper_mark_eV": -6.9}}, "states_at_the_fermi_level_per_eV_per_atom": 0.4, "mean_states_per_eV_per_atom_in_ranges_from_the_fermi_level": {"−1.5 to 0 eV": 0.86, "−0.3 to 0 eV": 0.62, "0 to 0.3 eV": 0.5, "0 to 1.5 eV": 0.66}, "shares_at_the_fermi_level_percent": {"Ti 3d": 75, "Zn 3d": 1, "the rest": 24}, "states_at_the_fermi_level_per_eV_per_atom_of_its_element": {"Ti 3d": 0.67, "Zn 3d": 0.009}}, "ground_state": {"method": "r²SCAN", "program": "our DFT code", "energy_above_hull_meV_per_atom": 86, "magnetic_order": "antiferromagnetic"}, "notes_on_the_results": {"notes": ["Within 1.5 eV of the Fermi level the density of states, per eV and atom and averaged over about 0.1 eV, is highest (1.17) at −1.10 eV. It stays above half of that from −1.63 to −0.12 eV, which reaches beyond those 1.5 eV. Within 1.5 eV of the Fermi level it is lowest (0.40) at the Fermi level.", "The remaining notes are on the crystal's structure and ground state.", "Only some starts reach its moments, and DFT often gives such a metal moments that the real one lacks, so this one's may not be real.", "In its magnetic order, a distortion strains the crystal by up to 0.4% and shifts atoms by up to 0.01 Å, which is averaged out in the structure that is given."]}, "run_times": {"this_property": ["Our DFT code, r²SCAN single point with density of states (18 atoms, 180 k-points, 1,210-point k-mesh for the density of states, spin-polarised): 1.8 min on 16 vCPUs (AMD EPYC)."]}}